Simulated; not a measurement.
{"formula": "Al2O3", "space_group": "R-3c", "property": "the electronic and static permittivities, Born charges and optical vibrations at Γ", "method": {"name": "the dielectric response, starting from the crystal as relaxed in revPBE+D3", "program": "our DFT code", "run_in": "revPBE+D3", "as_run": ["Our DFT code calculated the response to a field and the vibrations at Γ by perturbation theory in revPBE+D3, for the relaxed crystal."], "by_quantity": ["birefringence: revPBE+D3, of the electrons alone, at long wavelengths; in size", "refractive index: revPBE+D3, of the electrons alone, at long wavelengths"], "in_general": "Perturbation theory gives the electronic permittivity and, except in most magnets, the Born charges. Where it can't take the ground state's functional, another stands in. Harmonic vibrations give the ions' part. Against measurements, r²SCAN's electronic permittivity was typically 5% off (HSE06's 2%), at worst 31% high or 66% low, and the top frequency 3%. Across 120 crystals, r²SCAN's static permittivity was typically 4% off below 20, and 21% above. Our DFT code gives the electrons' response and force constants. A repeat uses VASP. Our own scripts take slopes where runs give only forces or Berry phases, impose symmetry and sum rules, find the modes, and apply Gonze and Lee's formulas."}, "notes": ["Our DFT code calculated the response to a field and the vibrations at Γ by perturbation theory in revPBE+D3, for the relaxed crystal."], "structure": {"cell": {"a": 4.776, "c": 13.027}, "sites": [["Al", "12c", 0, 0, 0.148], ["O", "18e", 0.3068, 0, 0.25]], "relaxed_in": "revPBE+D3", "starting_structure": "a measured one from the Crystallography Open Database"}, "values": {"electronic_permittivity": 3.24, "static_permittivity": 10.3, "refractive_index": 1.799, "birefringence": 0.009, "lowest_optical_vibration_at_Γ_in_cm⁻¹": 298, "highest_vibration_at_Γ_without_the_longitudinal_shift_in_cm⁻¹": 745, "highest_vibration_at_Γ_with_the_longitudinal_shift_in_cm⁻¹": 887}, "notes_on_the_results": {"notes": ["Electronic permittivity ε∞, with the ions held: 3.25 in the plane of a and b and 3.21 along c, with a mean of 3.24. Well below the gap and above the vibrations, the mean gives a refractive index of 1.799, and the birefringence is 0.009, with the lower index for a field along c.", "Born charges in e, as means over directions: Al +2.98, O −1.98 (principal values −2.25, −2.09 and −1.61).", "Static permittivity, with the ions free and the cell held: 9.56 in the plane of a and b and 11.7 along c, with a mean of 10.3. Of the 7.04 that the ions add to the mean, 2.22 comes from the vibration at 384 cm⁻¹ (kinetic energy 65% O and 35% Al), 2.07 from that at 566 cm⁻¹ (74% O and 26% Al) and 1.81 from that at 429 cm⁻¹ (61% O and 39% Al). The lowest vibration that adds 0.1 or more is at 379 cm⁻¹ (74% Al and 26% O), and adds 0.18. The polar vibrations' mean frequency, weighted by what each adds and taken over inverse squares, is 450 cm⁻¹.", "Optical vibrations at Γ, without the longitudinal shift, run from 298 to 745 cm⁻¹, and number 27. The lowest one's kinetic energy is 97% Al, and the highest one's 98% O. With the field that a long polar wave brings, the highest frequency in any direction is 887 cm⁻¹, and that vibration's kinetic energy is 54% O and 46% Al."]}, "run_times": {"this_calculation": ["Our DFT code, revPBE+D3 DFPT Γ-point phonons, permittivity and Born charges with their ground state (10 atoms, 100 k-points, 144-point k-mesh for the field's response in a reduced basis): 85 s on 4 vCPUs (Intel Xeon)."]}}